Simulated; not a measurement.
{"formula": "Ba3ZnNb2O9", "space_group": "P-3m1", "property": "point defect", "of": {"defect": "Ba on Zn's site"}, "method": {"name": "DD-RSH-CAM supercell at one k-point, with the atoms held where r²SCAN left them after a search in PBEsol, and corrected for its size", "program": "VASP 6.6.1, with our DFT code for the band gap and the permittivities, and pydefect 0.10.1 for the correction"}, "notes": ["Charges from +2 to −2 were calculated, in a supercell of 90 atoms whose images lie 10.0 Å apart. There, at one mean-value k-point, away from Γ, VASP relaxed 19 defect structures with PBEsol, and then, with r²SCAN, the best at each charge that the defect held. A relaxation stops, often at its first step in the second functional, once it is predicted to gain under 4 meV more in the first or 8 meV in the second, and that gain is counted. One that runs out of steps may have up to 50 meV left. The size correction (after Kumagai and Oba) uses a static permittivity of 36 to 60 by axis.", "VASP then ran DD-RSH-CAM on four of the defect's structures and on the perfect cell, with the atoms held. Those are the states that were stable in r²SCAN or might become so, and the hybrid hasn't tested any other charge. The valence-band top is the perfect cell's highest level, moved by r²SCAN's step from its k-point to the true top, and the gap of 5.4 eV is DD-RSH-CAM's by our DFT code. DD-RSH-CAM's share of exact exchange falls from 100% at short range to 21% at long range, which is the inverse of the crystal's electronic permittivity, and is half way between at 0.3 Å. Where a band edge is made of d levels whose shell isn't full, DD-RSH-CAM's gap can be far too wide: by 1 to 3 eV in the monoxides from MnO to NiO (Liu et al., 2020, J. Phys.: Condens. Matter 32, 015502). In our tests it is 0.7 eV too wide in TiO₂, whose shell is empty, and in LiCoO₂, whose cobalt has no moment, it is 6.5 eV where HSE06 gives 4.2.", "An electron that might trap itself beside it wasn't sought. This Ba has no valence electron left to give once the defect's charge is 0, so at +2 the further holes are on the host's atoms. Only the nearest neighbours are listed, so longer bonds may be left out.", "The remaining notes are on the crystal's structure and ground state.", "In a wide-gap oxide of Ti, V, Nb, Ta, Mo or W, the gap in r²SCAN is typically 0 to 15% below the measured edge of absorption, by our tests."], "caution": "Some of these results are doubtful; see the notes after them.", "structure": {"cell": {"a": 5.789, "c": 7.11}, "sites": [["Ba", "1a", 0, 0, 0], ["Ba", "2d", "1/3", "2/3", 0.3352], ["Zn", "1b", 0, 0, 0.5], ["Nb", "2d", "1/3", "2/3", 0.8227], ["O", "3e", 0.5, 0, 0], ["O", "6i", 0.1722, 0.8278, 0.6757]], "relaxed_in": "r²SCAN", "starting_structure": "a calculated one from the Materials Project"}, "values": {"host_band_gap_eV": 5.37, "stable_charges": [2, 0], "transition_levels": [{"charges": "+2/0", "above_valence_band_eV": 2.21, "below_conduction_band_eV": 3.16}]}, "ground_state": {"method": "r²SCAN", "program": "our DFT code", "energy_above_hull_meV_per_atom": 0, "magnetic_order": "none"}, "notes_on_the_results": {"notes": ["As the Fermi level rises through the gap, the defect's charge goes from +2 to 0. (+2/0) lies 2.21 eV above the valence-band top and 3.16 eV below the conduction-band bottom. It takes more than one electron at once (negative U), and there the charge +1 lies 0.16 eV higher. No negative state was found to be stable in the gap.", "Counting from the valence-band top, the study from r²SCAN's energies, in HSE06's gap of 4.4 eV, has (+2/0) at 1.50 eV. That puts (+2/0) 2.86 eV below HSE06's conduction-band bottom.", "At a charge of 0, it has 6 O at 2.34 to 2.51 Å, where Zn had 6 O at 2.13 Å, and lies 0.4 Å off the site. At a charge of +2, it has 6 O at 2.39 to 2.79 Å, where Zn had 6 O at 2.13 Å, and lies 0.7 Å off the site, and one O atom has moved 1.5 Å away from the defect's site, and two O have formed a bond of 1.49 Å.", "At a charge of +2, DD-RSH-CAM leaves a force of 1.6 eV/Å, net of any in the perfect cell, on an atom, so that state might gain up to some tenths of an eV by relaxing."], "on_the_method": {"known_error": "This sort of defect wasn't checked systematically, but donors' levels deeper than 0.1 eV were 0.4 eV from measured ones on average, and anion vacancies' 0.2 eV."}}, "run_times": {"this_property": ["Our DFT code, r²SCAN DFPT permittivity and Born charges with their ground state (15 atoms, 4×4×4 k-mesh, further k-points of its own for the field's response): 10 s on 16 vCPUs (AMD EPYC).", "Our DFT code, RPA@r²SCAN dielectric matrix at one q-point with its ground state (15 atoms, 9 k-points, 861 empty bands, 150 eV screening cutoff): 17 s on 16 vCPUs (AMD EPYC).", "Our DFT code, DD-RSH-CAM single point (15 atoms, 36 k-points): 28 s on 16 vCPUs (AMD EPYC).", "Our DFT code, DD-RSH-CAM's screened stand-in single point with band energies (15 atoms, 36 k-points, bands at 2 k-points): 46 s on 16 vCPUs (AMD EPYC).", "Our DFT code, r²SCAN single point (15 atoms, 4×4×4 k-mesh): 7 s on 4 vCPUs (AMD EPYC).", "Our DFT code, HSE06 single point with band energies (15 atoms, 36 k-points, bands at 2 k-points): 39 s on 16 vCPUs (AMD EPYC).", "Our DFT code, r²SCAN single point with band energies (15 atoms, 100 k-points, bands at 4 k-points): 12 s on 4 vCPUs (AMD EPYC).", "Our DFT code, r²SCAN DFPT Γ-point phonons, permittivity and Born charges with their ground state (15 atoms, 4×4×4 k-mesh, further k-points of its own for the field's response): 24 s on 16 vCPUs (AMD EPYC).", "pydefect, finite-size charge corrections, 32 runs: 2 to 8 s each on 4 vCPUs, summing to 99 s.", "Its runs, timed or not, include those on the perfect crystal, and the semilocal search for the defect's structures."]}}